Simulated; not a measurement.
{"material": "amorphous Zr₅₀Bi₄₀Ti₁₀ oxide", "nominal_atomic_percent": {"Bi": 14.29, "O": 64.29, "Ti": 3.57, "Zr": 17.86}, "how_its_cells_were_made": "The learned potential PET-MAD-S 1.6 cooled 6 melts of about 98 atoms (starting temperature 3900 to 4100 K) at 85 to 260 K/ps, with its pressure corrected to DFT's, to 45% of their starting temperature, and then to 300 K in a few ps. VASP, in r²SCAN+rVV10 without spin, then relaxed each glass's atoms and volume at 0 K. Springs kept the hot anions from pairing. So fast a quench leaves more disorder than a real glass has, and the composition may really crystallise or unmix.", "cell": "Number 4 of 6. One cell's values scatter about the glass's.", "atoms_in_the_cell": {"Bi": 14, "O": 63, "Ti": 3, "Zr": 18}, "structure": {"method": "A learned potential's quench, last relaxed in r²SCAN+rVV10 by our DFT code.", "cubic_cell_side_angstrom": 11.167, "positions_angstrom": {"Bi": [[7.34, 10.25, 3.54], [2.78, 3.76, 2.56], [2.89, 5.38, 7.25], [1.64, 7.21, 3.73], [10.59, 4.73, 6.88], [4.76, 0.7, 0.93], [0.57, 1.18, 2.38], [8.27, 2.45, 1.84], [5.22, 7.76, 2.0], [7.39, 5.39, 5.17], [9.04, 5.2, 9.93], [5.09, 1.58, 5.15], [1.15, 2.45, 10.19], [10.95, 10.92, 8.32]], "O": [[8.98, 6.09, 6.48], [9.14, 3.77, 8.2], [3.39, 2.55, 6.43], [5.19, 7.61, 9.29], [10.31, 2.73, 3.06], [8.42, 9.41, 5.41], [3.38, 8.94, 10.68], [2.16, 2.06, 3.65], [10.87, 7.07, 2.55], [1.85, 1.34, 8.1], [9.71, 0.22, 6.35], [5.62, 2.56, 9.51], [9.78, 7.29, 10.93], [1.12, 4.83, 3.54], [7.88, 0.97, 8.8], [3.22, 8.14, 2.45], [6.29, 9.61, 7.53], [1.56, 6.64, 6.07], [4.97, 11.16, 2.93], [4.39, 5.24, 9.17], [8.02, 7.16, 8.88], [6.36, 10.99, 5.3], [6.98, 6.79, 0.02], [3.47, 0.16, 5.25], [2.5, 10.71, 1.88], [5.31, 8.79, 4.06], [6.81, 7.28, 6.38], [1.45, 2.91, 1.15], [3.15, 8.57, 5.3], [6.87, 4.19, 0.9], [4.51, 6.57, 6.72], [4.15, 0.2, 9.51], [5.66, 1.41, 7.23], [9.88, 9.71, 2.98], [2.25, 7.0, 8.56], [0.79, 9.09, 8.83], [8.24, 8.03, 1.63], [1.04, 10.5, 6.56], [0.15, 2.56, 6.23], [6.76, 9.65, 10.4], [9.38, 4.68, 1.44], [8.69, 6.07, 3.55], [10.75, 6.01, 8.8], [9.23, 9.74, 0.04], [0.17, 0.66, 4.48], [1.21, 9.36, 4.0], [0.58, 8.92, 0.56], [6.91, 0.79, 0.93], [3.7, 9.2, 7.6], [7.95, 2.05, 6.29], [6.93, 4.66, 9.43], [3.1, 3.07, 9.88], [4.55, 2.76, 1.22], [9.38, 1.6, 0.27], [8.98, 9.73, 8.22], [8.43, 0.94, 3.69], [6.27, 4.4, 6.98], [10.71, 8.39, 6.33], [9.42, 4.06, 4.99], [1.7, 6.39, 11.06], [6.06, 6.13, 2.98], [4.39, 5.79, 0.64], [1.33, 0.38, 10.71]], "Ti": [[1.99, 10.0, 0.27], [10.07, 8.5, 1.65], [8.02, 8.2, 10.67]], "Zr": [[5.0, 9.62, 9.14], [0.43, 7.41, 10.0], [5.07, 8.52, 6.11], [9.66, 1.97, 5.08], [3.52, 6.8, 10.33], [8.17, 0.14, 10.63], [8.75, 8.08, 7.0], [5.26, 4.07, 10.87], [7.68, 11.15, 6.95], [6.12, 6.14, 8.23], [1.74, 1.35, 5.96], [10.33, 4.87, 3.17], [3.36, 9.95, 3.7], [10.6, 9.92, 4.95], [7.69, 5.92, 1.75], [1.82, 8.5, 6.99], [3.92, 1.84, 8.43], [7.14, 2.92, 8.07]]}}, "density": {"method": "The volume that VASP's r²SCAN+rVV10 gave after the learned potential's quench.", "known_error": "It was 4% from the measured density (root mean square) in 45 oxide glasses and dense films.", "g_per_cm3": 6.82}, "thermal_conductivity": {"method": "Calculated by the harmonic theory of Allen and Feldman, in r²SCAN+rVV10 without spin, by our plane-wave PAW DFT code. That relaxed the cell's atoms again at its volume, to 0.003 eV/Å, and found its force constants by perturbation theory, at 500 eV and Γ. They were interpolated to 4×4×4 wavevectors, with the long-ranged forces of the Born charges. A mode's diffusivity sums its couplings to the others by the heat flux, and we gave that sum's delta function a Gaussian's standard deviation of 1 meV, which is four spacings of the lower half of the modes. The modes have Bose–Einstein statistics, and the structure is frozen at every temperature. Anharmonicity, the long free paths of sound waves, any electrons' heat and a film's interfaces are left out.", "known_error": "It usually reads low, and it failed its check on films. For about 55 bulk oxide glasses at room temperature, it gave a median 0.8 of the measured value, and 0.65 to 1.1 for eight in ten. About a quarter of those were measured as diffusivities, which we multiplied by our own heat capacities. For 19 oxide and nitride films the median was 0.8 too, but that range was 0.5 to 1.6, and it predicted the changes between one laboratory's films no better than assuming none. In–Zn and In–Ga–Zn oxides read 0.45 to 0.75, and no oxide of Hf or Zr could be checked. Other temperatures are nearly unchecked, and the cold values can be much lower still, as Si₃N₄'s was at 100 K.", "at_300_k_w_per_m_k": 0.735, "along_x_y_and_z_at_300_k_w_per_m_k": [0.764, 0.741, 0.7], "by_temperature_w_per_m_k": {"100 K": 0.347, "150 K": 0.497, "200 K": 0.606, "250 K": 0.682, "300 K": 0.735, "400 K": 0.799, "500 K": 0.833, "600 K": 0.853}}, "dielectric_response": {"method": "Perturbation theory in r²SCAN+rVV10 by our DFT code, on a shifted 2×2×2 mesh, with the ions' part from the harmonic modes at Γ. One soft mode can dominate that part in a cell.", "known_error": "These weren't themselves checked against measurements. In 356 oxide cells both constants were a median 2% above those of a method in VASP, whose static constant erred by about 25% against measured oxides. That one was 1.6 to 1.8 times too high for five of nine films with much La or Zr, and only 0.4 to 0.6 of the four highest measured constants, those of Nb₂O₅, SrTa₂O₆, LaLuO₃ and a bismuth borate.", "electronic_dielectric_constant": 5.05, "static_dielectric_constant": 26.1, "mean_born_charges_e": {"Bi": 4.11, "O": -2.63, "Ti": 4.88, "Zr": 5.18}}, "notes_on_the_results": {"remarks": ["1 of the 6 melts showed Bragg peaks at first, and ended amorphous only when cooled again, faster."]}, "run_times": ["r²SCAN+rVV10 relaxation, perturbation theory with a field and Allen–Feldman sums in our DFT code (98 atoms): 675 s on 16 vCPUs (AMD EPYC)."]}